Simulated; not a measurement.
{"title": "Diffusion of Cu through Pd₂Si, by Pd vacancies", "series": ["Cu in silicides, on a metal's site", "Guests in Pd₂Si, on the Pd site"], "method": "Plane-wave PAW DFT in our DFT code, in a neutral periodic cell of the ideal crystal, of fixed size, at 0 K, with no zero-point energy or spin–orbit coupling. The learned potential PET-OMat-S 1.0 proposed starting structures, and gives none of the values. r²SCAN relaxed them with quicker settings: a 2×2×2 k-mesh, a smearing of 0.2 eV, coarser grids, larger cores for a host's late metals, and plane waves that fade out around 390 eV. r²SCAN's energies are single points at those structures, on a 6×6×5 mesh (interpolated from a coarser one) with that cutoff at 450 eV and a search for lower electronic and magnetic states, and are extrapolated from a smearing of 0.1 eV to none. PBEsol, RPBE and optB86b-vdW gave single points on the coarse mesh, with spin only where r²SCAN has moments and with those structures stretched to each one's own lattice, and take r²SCAN's correction for the mesh.", "search": "The potential found 22 forms and tried 84 paths between them. r²SCAN then made 19 relaxations, screened the saddles that could matter by single points, and made 10 climbing-image elastic bands, from bent starts. No saddle's vibrations were calculated. The search allows one vacancy, within 5.1 Å of the guest, and at most one host atom on a wrong site, so it leaves out clusters of vacancies. This is diffusion through the perfect lattice, while in a real film grain boundaries are often much faster.", "definitions": "The migration barrier is the highest saddle of the lowest path found on which the guest can travel without end, over the defect's lowest form. The pair has to travel as a whole, so the vacancy must also get round the guest, or leave it and come back. A binding energy is positive where the two attract. The activation energies are the highest saddle over the lone guest on its site, with and without the cost of making the vacancy, and hold at low temperature while few guests are paired. But where a vacancy costs less than the binding energy, most guests on these sites are paired in equilibrium, so the one with equilibrium vacancies counts from the pair, and equals the migration barrier. Clusters aren't allowed for. A guest that prefers another sort of site has to pay that difference too. A removed host atom goes to a reservoir at either of two limits. Each is where the host meets that pure element (face-centred cubic Pd; diamond-cubic Si) or, if that comes first, where the other element's vacancies cost nothing. Each method has its own limits, which are named as in r²SCAN. These are outer bounds, which ignore antisites, the host's other compounds and any that the guest would form. A relaxation volume is by how much the defect would swell the crystal at a fixed shape (which the bulk modulus also assumes), and directions are on the conventional cell's three axes.", "known_errors": "Against measurements, the main method's activation energies with equilibrium vacancies, taken at a pure element's chemical potential or midway between the two and not at these records' narrower limits, were 51% off on average (2.25 eV, and at worst 101% too high, for Mo in MoSi₂) for 10 cases in TiC, ZrC, NbC, NiAl, MoSi₂, TiSi₂, CoSi₂ and TiN, and 9 were too high. That misses our mark for the values. The other functionals erred alike. The cell's size and the search's limits explain a part. The rest, which wasn't tested, is probably that real samples are off stoichiometry, and diffuse by clusters of defects or along boundaries. So diffusion in a real film may be many decades faster. The barrier wasn't checked apart from the other terms. In tests, a final mesh 1.6 times as dense moved 9 barriers by 0.01 eV on average (0.4% of their size, and 0.03 eV at most), and 21 vacancies' formation energies by 0.03 eV on average (1.4% of their size, and 0.13 eV at most). Cells of twice the size moved 14 barriers by 0.09 eV on average (3.0% of their size, and 0.39 eV at most), and 12 vacancies' formation energies by 0.07 eV on average (2.3% of their size, and 0.29 eV at most). VASP in our DFT code's place moved 7 barriers by 0.01 eV on average (0.3% of their size, and 0.02 eV at most), and 4 vacancies' formation energies by 0.01 eV on average (0.3% of their size, and 0.02 eV at most). The search can miss a lower path or form. Of 53 routes that a test searched again, twice as hard and with other potentials, 4 ended with a saddle or a resting form over 0.1 eV lower, and 2 with one that much higher, by up to 23% of the barrier. Binding energies are less sure in proportion. The denser mesh moved 7 of them by 0.03 eV on average (9% of their size, and 0.06 eV at most), and the larger cells moved 10 by 0.04 eV (10%, and 0.14 eV at most).", "host": {"name": "Pd₂Si", "structure": "Fe₂P type", "space_group": "P-62m (189)", "r²SCAN lattice constants, Å": [6.468, 6.468, 3.505], "r²SCAN bulk modulus, GPa": 194, "supercell": "108 sites, at least 11.2 Å from their images", "formation energy, eV per atom": {"r²SCAN": -0.69, "PBEsol": -0.76, "RPBE": -0.66, "optB86b-vdW": -0.67}, "r²SCAN mean Bader charges, e": {"Pd": -0.38, "Si": 0.77}, "r²SCAN chemical potentials, in eV from the pure elements'": {"Pd-rich": {"Pd": 0.0, "Si": -2.08}, "Si-rich": {"Pd": -1.04, "Si": 0.0}}}, "values": {"migration barrier, eV": {"r²SCAN": 0.9, "PBEsol": 1.01, "RPBE": 0.8, "optB86b-vdW": 0.94}, "vacancy's formation energy, eV": {"against pure Pd": {"r²SCAN": 1.57, "PBEsol": 1.71, "RPBE": 1.44, "optB86b-vdW": 1.64}, "Pd-rich": {"r²SCAN": 1.57, "PBEsol": 1.71, "RPBE": 1.44, "optB86b-vdW": 1.64}, "Si-rich": {"r²SCAN": 0.54, "PBEsol": 0.57, "RPBE": 0.45}}, "activation energy with equilibrium vacancies, eV": {"Pd-rich": {"r²SCAN": 2.45, "PBEsol": 2.67, "RPBE": 2.22, "optB86b-vdW": 2.47}, "Si-rich": {"r²SCAN": 1.41, "PBEsol": 1.52, "RPBE": 1.23, "optB86b-vdW": 1.46}}, "binding energy of the lowest pair, eV": {"r²SCAN": 0.03, "PBEsol": 0.06, "RPBE": 0.03, "optB86b-vdW": 0.1}, "activation energy at a fixed concentration of vacancies, eV": {"r²SCAN": 0.87, "PBEsol": 0.95, "RPBE": 0.78, "optB86b-vdW": 0.84}, "the path's highest hop that moves the guest": {"in which": "the guest moves 2.58 Å", "its top over the lowest pair, eV": {"r²SCAN": 0.85, "PBEsol": 0.91, "RPBE": 0.73, "optB86b-vdW": 0.84}}, "directions": "That barrier is for travel along [0 0 1] or any equivalent. A vacancy that goes further than 5.1 Å from the guest wasn't tried, and might open more directions at that barrier.", "migration barrier in all three dimensions (an upper bound), eV": {"r²SCAN": 0.94, "PBEsol": 1.2, "RPBE": 0.84, "optB86b-vdW": 1.04}}, "rates": {"about": "Each is log₁₀ of a rate in s⁻¹, as ν exp(−E/kT) with that functional's energy. ν is 2.5 THz, the frequency in a sine-shaped well of the limiting hop's r²SCAN height, length and mass. That leaves out the entropy and the number of equivalent hops, which can add two or more decades, and an error of 0.1 eV is 0.75 decades at 400 °C.", "one pair's passages over the highest saddle": {"100 °C": {"r²SCAN": 0.2, "PBEsol": -1.3, "RPBE": 1.5, "optB86b-vdW": -0.3}, "400 °C": {"r²SCAN": 5.6, "PBEsol": 4.8, "RPBE": 6.4, "optB86b-vdW": 5.4}, "800 °C": {"r²SCAN": 8.1, "PBEsol": 7.6, "RPBE": 8.6, "optB86b-vdW": 8.0}}}, "the lowest form, in r²SCAN": {"form": "The guest is on a site of Pd, 0.03 Å from its centre. Empty site: Pd (4.8 Å from the guest).", "guest's nearest atoms' distances, Å": {"Si": [2.42, 2.43, 2.43, 2.44], "Pd": [2.7, 2.71, 2.72, 2.72, 2.73, 2.73, 2.87, 2.92]}, "guest's Bader charge, e": 0.08, "guest's Bader volume, Å³": 11.0, "guest's moment, μB": 0.0, "relaxation volume, Å³": -5.1, "atoms around the guest (x y z from it, Å)": "Si 1.69 -0.03 1.74; Si -1.56 1.87 -0.01; Si -1.54 -1.88 0.02; Si 1.66 0.03 -1.78; Pd 0.25 -2.07 -1.72; Pd 0.27 2.08 1.71; Pd 0.26 2.09 -1.72; Pd -2.16 -0.02 1.65; Pd -2.14 -0.09 -1.70; Pd 0.35 -2.14 1.66; Pd 2.45 1.49 0.01; Pd 2.52 -1.48 -0.07"}, "the highest saddle, in r²SCAN": {"on a hop in which": "an atom of Pd moves 2.63 Å", "that atom's nearest atoms' distances, Å": {"Si": [2.3, 2.37, 2.64], "Pd": [2.78, 2.82, 2.82, 2.83]}, "guest's nearest atoms' distances, Å": {"Si": [2.41, 2.42, 2.45, 2.47], "Pd": [2.69, 2.7, 2.7, 2.75, 2.75, 2.84, 2.93]}, "guest's Bader charge, e": 0.08, "guest's Bader volume, Å³": 11.6, "guest's moment, μB": 0.0, "relaxation volume, Å³": -3.8, "atoms around the guest (x y z from it, Å)": "Si 1.69 0.08 -1.71; Si -1.58 -1.82 0.06; Si 1.65 0.03 1.81; Si -1.57 1.90 0.02; Pd -2.16 -0.05 -1.61; Pd 0.27 -2.08 1.70; Pd 0.27 2.14 -1.63; Pd 0.25 2.11 1.74; Pd -2.15 0.08 1.71; Pd 2.46 -1.42 0.01; Pd 2.49 1.54 0.09; Pd -0.02 -0.02 -3.41; Pd -0.01 -3.36 -0.81"}, "path": {"about": "Energies here are r²SCAN's with the quicker settings, over form A, which is the lowest with the final ones. These hops can be repeated without end, and each round advances the guest by 3.51 Å along [0 0 1] on average.", "forms": {"A": {"energy, eV": 0.0, "form": "The guest is on a site of Pd, 0.03 Å from its centre. Empty site: Pd (4.8 Å from the guest)."}, "B": {"energy, eV": 0.02, "form": "The guest is on a site of Pd, 0.02 Å from its centre. Empty site: Pd (4.2 Å from the guest)."}, "C": {"energy, eV": 0.14, "form": "The guest is on a site of Pd, 0.07 Å from its centre. Empty site: Pd (2.8 Å from the guest)."}, "D": {"energy, eV": 0.2, "form": "The guest is on a site of Pd, 0.24 Å from its centre. Empty site: Pd (2.7 Å from the guest)."}, "E": {"energy, eV": 0.12, "form": "The guest is on a site of Pd, 0.09 Å from its centre. Empty site: Pd (3.4 Å from the guest)."}}, "hops": [{"from": "B", "to": "C", "in which": "an atom of Pd moves 2.63 Å", "top, eV": 0.95}, {"from": "C", "to": "D", "in which": "the guest moves 2.58 Å", "top, eV": 0.89}, {"from": "D", "to": "E", "in which": "an atom of Pd moves 2.54 Å", "top, eV": 0.92}, {"from": "E", "to": "D", "in which": "an atom of Pd moves 2.54 Å", "top, eV": 0.92}, {"from": "D", "to": "C", "in which": "the guest moves 2.58 Å", "top, eV": 0.89}, {"from": "C", "to": "B", "in which": "an atom of Pd moves 2.63 Å", "top, eV": 0.95}]}, "run_times": ["r²SCAN relaxation of the perfect supercell, in our DFT code (108 atoms): 83 s on 16 vCPUs (AMD EPYC).", "r²SCAN single points at the full cutoff, on the fine mesh with a search for lower electronic states, and on the coarse mesh, in our DFT code, 11 runs (107 to 108 atoms): 28 to 38 s each on one H100.", "single points in PBEsol, RPBE, optB86b-vdW, in our DFT code, 4 runs (107 to 108 atoms): 11 to 43 s each on one H100.", "relaxations of a reference crystal or molecule in each functional, in our DFT code, 8 runs (1 to 9 atoms): 6 to 83 s each on 8 vCPUs (AMD EPYC, Intel Xeon).", "a search for forms and paths with the learned potential PET-OMat-S 1.0, which only proposes structures (107 atoms): 633 s on 8 vCPUs (Intel Xeon).", "a stretch of the search for the lowest path, which is many r²SCAN relaxations and elastic bands, in our DFT code (107 atoms): 237 s on one H100.", "a search for single sites' forms with the learned potential PET-OMat-S 1.0, which only proposes structures, 2 runs (107 to 108 atoms): 157 to 696 s each on 4 vCPUs (AMD EPYC, Intel Xeon).", "r²SCAN relaxations of one site, in our DFT code, 2 runs (107 to 108 atoms): 114 to 579 s each on 8 vCPUs (AMD EPYC, Intel Xeon)."]}